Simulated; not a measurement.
{"formula": "W2MoSe4S2", "space_group": "P3m1", "property": "infrared spectrum", "method": {"name": "r²SCAN+rVV10, from the harmonic vibrations at Γ and the Born charges, with the response to a field in r²SCAN", "program": "dft", "known_error": "In our tests of r²SCAN on 200 measured infrared and Raman lines of 41 crystals, half of the frequencies were within 1.6% and nine in ten within 7%, soft ones worst, but no intensity was compared with a measurement."}, "notes": ["By symmetry, the optical modes are 8A1 + 8E, seen in both Raman and infrared spectra.", "Only a few kinds of bond are examined in naming a mode's motion, so it may also stretch others.", "The lines are at their harmonic, transverse frequencies. Stability away from Γ wasn't calculated. Intensities are areas, averaged over directions and for a mole of the formula as it's written. A relative one has the largest as 100. Brackets give the direction of the field that is absorbed. Only the main shares of the kinetic energy are given.", "The values leave out spin–orbit coupling.", "The remaining notes are on the crystal's structure and ground state.", "With spin–orbit coupling a gap in r²SCAN+rVV10 is usually too narrow, so it needn't be nearer the real one than the gap without."], "caution": "Some of these results are doubtful; see the notes after them.", "structure": {"cell": {"a": 3.254, "c": 19.984}, "sites": [["W", "1a", 0, 0, 0], ["W", "1b", "1/3", "2/3", 0.32], ["Mo", "1a", 0, 0, 0.6505], ["Se", "1a", 0, 0, 0.2358], ["Se", "1a", 0, 0, 0.4042], ["Se", "1b", "1/3", "2/3", 0.5667], ["Se", "1b", "1/3", "2/3", 0.7344], ["S", "1b", "1/3", "2/3", 0.0768], ["S", "1b", "1/3", "2/3", 0.9232]], "relaxed_in": "r²SCAN+rVV10", "starting_structure": "a calculated one from the Alexandria database"}, "values": {"infrared_active_lines": 16, "strongest_line_cm-1": 291, "its_intensity_km_per_mol": 90.9, "total_intensity_km_per_mol": 134, "highest_polar_longitudinal_frequency_cm-1": 426, "lines": [{"frequency_cm-1": 5, "symmetry": "E (⊥ c)", "relative_intensity": 0, "raman_active": true, "kinetic_energy": "W 38%, Se 31%, Mo 18%"}, {"frequency_cm-1": 20, "symmetry": "E (⊥ c)", "relative_intensity": 0, "raman_active": true, "kinetic_energy": "W 47%, Se 40%"}, {"frequency_cm-1": 33, "symmetry": "A1 (∥ c)", "relative_intensity": 0, "raman_active": true, "kinetic_energy": "Se 37%, W 30%, Mo 22%"}, {"frequency_cm-1": 34, "symmetry": "A1 (∥ c)", "relative_intensity": 0, "raman_active": true, "kinetic_energy": "W 55%, Se 33%"}, {"frequency_cm-1": 170, "symmetry": "E (⊥ c)", "relative_intensity": 0, "raman_active": true, "kinetic_energy": "Se 100%"}, {"frequency_cm-1": 177, "symmetry": "E (⊥ c)", "relative_intensity": 0, "raman_active": true, "kinetic_energy": "Se 100%"}, {"frequency_cm-1": 246, "symmetry": "A1 (∥ c)", "relative_intensity": 0, "raman_active": true, "kinetic_energy": "Se 100%", "motion": "stretches Mo–Se"}, {"frequency_cm-1": 251, "symmetry": "E (⊥ c)", "relative_intensity": 32, "raman_active": true, "kinetic_energy": "Se 54%, W 46%"}, {"frequency_cm-1": 254, "symmetry": "A1 (∥ c)", "relative_intensity": 0, "raman_active": true, "kinetic_energy": "Se 100%"}, {"frequency_cm-1": 287, "symmetry": "E (⊥ c)", "relative_intensity": 0, "raman_active": true, "kinetic_energy": "S 100%", "motion": "stretches W–S"}, {"frequency_cm-1": 291, "symmetry": "E (⊥ c)", "relative_intensity": 100, "raman_active": true, "kinetic_energy": "Mo 62%, Se 38%", "motion": "stretches Mo–Se"}, {"frequency_cm-1": 313, "symmetry": "A1 (∥ c)", "relative_intensity": 3, "raman_active": true, "kinetic_energy": "Se 54%, W 46%"}, {"frequency_cm-1": 342, "symmetry": "E (⊥ c)", "relative_intensity": 5, "raman_active": true, "kinetic_energy": "S 74%, W 26%", "motion": "stretches W–S"}, {"frequency_cm-1": 359, "symmetry": "A1 (∥ c)", "relative_intensity": 5, "raman_active": true, "kinetic_energy": "Mo 62%, Se 38%", "motion": "stretches Mo–Se"}, {"frequency_cm-1": 419, "symmetry": "A1 (∥ c)", "relative_intensity": 0, "raman_active": true, "kinetic_energy": "S 100%", "motion": "stretches W–S"}, {"frequency_cm-1": 425, "symmetry": "A1 (∥ c)", "relative_intensity": 2, "raman_active": true, "kinetic_energy": "S 75%, W 25%", "motion": "stretches W–S"}]}, "ground_state": {"method": "r²SCAN+rVV10", "program": "dft", "energy_above_hull_meV_per_atom": 21, "magnetic_order": "none"}, "notes_on_the_results": {"notes": ["The Born charges, as means over directions and each element's atoms, are −0.62 for W, −1.29 for Mo, 0.55 for Se and 0.17 for S. A line's dipole needn't follow from the mean Born charges, since their principal values run from −1.13 to −0.32 for W, from −1.67 to −0.53 for Mo and from 0.21 to 0.83 for Se.", "The lowest vibration at Γ, at 5 cm⁻¹, is too near zero to tell whether the crystal would distort.", "In this method a strain lowers the structure's energy, so it is mechanically unstable, and these values are for it undistorted.", "The remaining notes are on the crystal's structure and ground state.", "At its size, the gap in r²SCAN+rVV10 is typically 20 to 40% too narrow, by our tests, and can be under half the real one."]}, "run_times": {"this_property": ["r²SCAN+rVV10 finite-difference Γ-point phonons with their ground state (9 atoms, 144 k-points): 76 s on 16 vCPUs (AMD EPYC).", "r²SCAN DFPT permittivity and Born charges with their ground state (9 atoms, 144 k-points, further k-points of its own for the field's response): 29 s on 16 vCPUs (AMD EPYC).", "Together these used 28 vCPU-minutes."]}}